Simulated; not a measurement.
{"formula": "TmPdAs", "space_group": "Pnma", "property": "optical response and colour of a metal", "method": {"name": "r²SCAN", "program": "our DFT code", "known_error": "In our tests on 21 metals, its reflectance near 633 nm missed the measured one by 4 percentage points in the median, but by 19 to 28 in copper, TiN and AuAl₂, and in an earlier test by 38 in VN."}, "notes": ["The spectrum is that of independent particles, without local fields or spin–orbit coupling. The free electrons' damping isn't calculated, but taken as 0.1 eV. The transitions between bands are smeared by 0.1 eV, and their lifetimes, which would smooth peaks and dips, are left out.", "A reflectance is a flat surface's at normal incidence, and the colour is that of its mirror reflection in daylight. They and ε are means over polarisations. The film is free-standing and has that mean ε, and the sunlight is AM1.5G. The sphere is far smaller than the wavelength, and a value for a range is a mean over photon energy.", "The 4f electrons of Tm are held in the core, so every transition from or to them is missing.", "The remaining notes are on the crystal's structure and ground state.", "Tm is calculated as trivalent, with its 4f electrons held in the core, so their moment and levels are left out. Its PAW file is pslibrary's, regenerated with an added f projector that was set by agreement with VASP."], "caution": "Some of these results are doubtful; see the notes after them.", "values": {"unscreened_plasma_energy_of_free_electrons_eV": null, "polarisation_of_plasmon_and_onset": "none, as they are those of the mean ε", "lowest_plasmon_eV": null, "interband_onset_eV": null, "reflectance_percent": {"450 nm": 45, "550 nm": 48, "633 nm": 47, "650 nm": 47}, "permittivity_at_633_nm": {"ε1": 16, "ε2": 18}, "interband_ε2": {"0.5 eV": 6.8, "0.75 eV": 5.1, "1 eV": 12, "1.25 eV": 12, "1.5 eV": 12, "2 eV": 18, "3 eV": 15, "5 eV": 8.4}, "colour_CIELAB": {"L*": 74, "a*": -1, "b*": 3, "C*": 3}, "sunlight_absorbed_by_an_opaque_piece_percent": 55, "daylight_through_a_10_nm_film_percent": 23, "width_of_hyperbolic_range_eV": 0.0, "absorption_of_a_small_sphere_in_water_um2_per_um3": {"400 to 700 nm": 10, "700 to 1350 nm": 2.6}, "mean_interband_ε2_from_800_to_2500_nm": 9.4}, "structure": {"cell": {"a": 6.972, "b": 4.054, "c": 7.869}, "sites": [["Tm", "4c", 0.035, 0.25, 0.1924], ["Pd", "4c", 0.1399, 0.25, 0.5634], ["As", "4c", 0.2426, 0.25, 0.8791]], "relaxed_in": "r²SCAN", "starting_structure": "a calculated one from the Materials Project"}, "ground_state": {"method": "r²SCAN", "program": "our DFT code", "energy_above_hull_meV_per_atom": 8, "magnetic_order_without_4f_moments": "none"}, "notes_on_the_results": {"notes": ["In this method it is a semimetal, whose few free carriers depend on how the Fermi level is smeared. Their plasma energy comes out about 0.6 eV (0.3 along a, 0.8 along b and 0.4 along c), which is too rough to count as a value, and the plasmon gets none either.", "Up to 8 eV, the mean ε₂ of the transitions between bands has a local peak of 19 at 2.2 eV. It is already over 1 at 0.3 eV, the lowest energy that is looked at, so no onset is given.", "At 633 nm, depending on the polarisation, it reflects 47% along a, 44% along b and 51% along c, a contrast of 7 points.", "The absorption of a small sphere of it in water has no strong, clear peak between 0.5 and 5 eV, but rises to 48 μm² per μm³ by 5 eV. The sphere's plasmon needs ε₁ near −3.5 and a small ε₂.", "From 6.05 eV to 6.98 eV, ε₁ is negative for one polarisation and positive for another, and that is the widest of several such stretches. But to count as hyperbolic it has to be larger in size than ε₂ in both, and no such range is 0.05 eV wide. Within that stretch it comes nearest at 6.44 eV, where ε is 1.7 + 6.8i along a, 1.1 + 8.8i along b and −1.1 + 7.5i along c.", "The remaining notes are on the crystal's structure and ground state.", "Learned potentials relaxed some other structures of this formula and put them higher, and DFT didn't calculate them, so one may still be lower.", "The ground state's bands, in r²SCAN, touch or overlap only slightly, and that functional can close a real gap."]}, "run_times": {"this_property": ["Our DFT code, r²SCAN single point with independent-particle optics (12 atoms, 270 k-points, 105 empty bands): 63 min on 4 vCPUs (AMD EPYC)."]}}